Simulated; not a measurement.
{"formula": "GdPtSbO6", "space_group": "P312", "property": "refractive index and optical absorption", "method": {"name": "r²SCAN by independent particles, moved to HSE06's gap, without excitons, local fields, phonons or spin–orbit coupling", "program": "dft", "known_error": "We have no test on magnets, and in our tests on 54 other crystals with direct gaps over 1.2 eV, it missed the refractive index measured below the gap by 3% on average."}, "notes": ["In a magnet one shift for all transitions is crude, and those within an ion's own shell, which colour many such crystals, are missing. If p, d or f levels of Pt and Sb form a band edge, spin–orbit coupling mixes them, which can brighten a weak or forbidden transition, though not one that parity forbids, and can shrink the spread between polarisations. r²SCAN misplaces the f levels of Gd, so the transitions from or to them are unreliable.", "The onsets share the error of HSE06's gap. We have no test on such crystals, and in our tests on nine compounds of Pd, Pt or Ir without moments, none an oxide, fluoride or chloride, HSE06 missed the measured gap by 0.3 eV on average, either way.", "Coordinates of k are in the reciprocal axes of the conventional cell.", "The remaining notes are on the crystal's structure and ground state.", "The gap in r²SCAN is typically 20 to 30% too narrow, by our tests.", "r²SCAN can choose the wrong magnetic order, or give one to a crystal that really has none."], "caution": "The crystal's structure or ground state is in some doubt; see the notes after the results.", "structure": {"cell": {"a": 5.243, "c": 4.937}, "sites": [["Gd", "1a", 0, 0, 0], ["Pt", "1d", "1/3", "2/3", 0.5], ["Sb", "1f", "2/3", "1/3", 0.5], ["O", "6l", 0.3595, 0.0027, 0.2804]], "relaxed_in": "r²SCAN", "starting_structure": "a guess, made by putting other elements into another crystal's structure, and relaxing or resizing it with learned potentials"}, "values": {"refractive_index_at_long_wavelengths": 2.09, "electronic_permittivity": 4.38, "refractive_index_at_589_nm": 2.14, "refractive_index_at_589_nm_by_polarisation": {"across c": 2.19, "along c": 2.06}, "birefringence_at_long_wavelengths": 0.116, "birefringence_at_589_nm": 0.128, "abbe_number": 30, "onset_of_direct_absorption_at_1_per_μm_eV": 4.35, "onset_above_band_gap_eV": 0.28, "onset_of_direct_absorption_at_10_per_μm_eV": 4.62, "direct_absorption_at_589_nm_per_μm": 0, "efficiency_of_an_ideal_solar_cell_0.5_μm_thick_by_direct_absorption_percent": 0.0}, "ground_state": {"method": "r²SCAN", "program": "dft", "energy_above_hull_meV_per_atom": 0, "magnetic_order": "ferromagnetic", "kind_of_order_is_decided_in_this_method": false}, "notes_on_the_results": {"notes": ["Every transition is moved up by 1.38 eV, which makes the least direct gap 4.22 eV, as in HSE06. The band gap in HSE06 is 4.07 eV, and without phonons nothing is absorbed between the two.", "The transition across r²SCAN's least direct gap, at a point near k = (0.44, 0.12, 0.48), is weak: its Kane energy 2|p|²/m is 0.03 eV, as a mean over polarisations (0.01 across c and 0.07 along c). That is summed over the 2 transitions within about 0.03 eV of the lowest. The first transition at that point whose mean Kane energy is 1 eV or more lies 1.83 eV higher.", "Some polarisation reaches 1 per μm at 4.25 eV, and at 4.39 eV all of them do, a spread of 0.14 eV. By axis, it is first reached at 4.39 eV across c and 4.25 eV along c.", "Up to 11 eV, the mean ε₂, smoothed by 0.1 eV, has peaks of 1.4 at 4.8 eV, 5.7 at 6.3 eV and 6.7 at 7.6 eV.", "The remaining notes are on the crystal's structure and ground state.", "The magnetic order is undecided, since the lowest states are too close to rank with confidence.", "The gap depends on the order: in r²SCAN and on the same k-points, another state, with opposed spins and no net moment, has a gap that is 0.06 eV wider."]}, "run_times": {"this_property": ["HSE06 single point with band energies (9 atoms, 80 k-points, bands at 7 k-points, spin-polarised): 35 s on 16 vCPUs (AMD EPYC).", "r²SCAN single point with independent-particle optics (9 atoms, 384 k-points, 91 bands, k·p interpolation between the k-points, spin-polarised): 71 s on 4 vCPUs (AMD EPYC).", "r²SCAN single point with independent-particle optics (9 atoms, 384 k-points, 1 k-point for the optics, 32 empty bands, spin-polarised): 95 s on 4 vCPUs (AMD EPYC).", "Together these used 20 vCPU-minutes."]}}